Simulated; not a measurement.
{"molecule": "CoClBr", "what": "How bromochlorocobalt ionises, takes up an electron and breaks into ions, in the gas", "formula": "BrClCo", "about": "Each species is calculated as one molecule in vacuum, in its lowest form found. Molecules are chosen to fill series, and some have never been made.", "series": ["The ions of MClBr, in the gas", "The ions of CoClX, in the gas", "The ions of CoClₙBr, in the gas", "The ions of CoCl₂₋ₙBrₙ, in the gas", "The ions of CoClBrₙ, in the gas", "Ions by the loss of Cl from MClBr, in the gas", "Ions by the loss of Cl from CoClX, in the gas", "Ions by the loss of Cl from CoClBrₙ, in the gas", "Ions by the loss of Br from MClBr, in the gas", "Ions by the loss of X from CoClX, in the gas", "Ions by the loss of Br from CoClₙBr, in the gas"], "method": {"program": "PySCF 2.15.1, with density fitting. Our own code converges most of its orbitals, by direct minimisation, moves the atoms, and does some of its sums in a faster order.", "structures": "Relaxed in ωB97X-D3(BJ) and def2-TZVP (def2-SVP on C and H past 12 atoms), with core potentials beyond Kr, and with diffuse s and p functions for an anion. Differences of its forces gave the harmonic vibrations. Hirshfeld's charges and spins rest on spherical, spin-restricted Hartree–Fock atoms in their ground configurations, with fractional fillings.", "search": "A neutral's shapes, conformers and spins were searched with the learned potential OrbMol-v2, and then with DFT. Each ion was relaxed in its likely spins, first in def2-SVP, from the neutral's structure, from forms that the potential proposed and, with up to 8 atoms, from stretched and bent ones. It's the lowest form that any start reached, even if its bonds changed. Other isomers weren't searched for, and may lie lower.", "energies": "Differences of single points on those structures, with all electrons and scalar relativity (X2C), in x2c-TZVPPall with diffuse s, p and d functions (on H, x2c-TZVPall with a diffuse s). Each electronic state is the lowest found in ωB97X-D3(BJ), and the other methods start from it. Open shells are unrestricted, and so is a singlet where that was found to lower it. The main method is ωB97M-V, whose VV10 term is added after convergence, and B2GP-PLYP is a double hybrid. Each species has the spin that is lowest in ωB97M-V, unless all three other functionals put another lower. PBE0, and r²SCAN more so, tend to spread a hole or an extra electron too widely, which makes such ions too stable. An anion counts only if it holds its electron, in ωB97M-V and at its own structure, since the energy of one that doesn't depends on the basis.", "CCSD(T)": "On BHandHLYP's determinant of the same state, in x2c-QZVPPall with diffuse s to f functions (on H, x2c-TZVPPall with diffuse s and p). The empty orbitals are cut to the natural ones with fillings over about 10⁻⁴, and MP2 adds the rest. The valence is correlated, with the outer core of groups 1 to 12 and the filled d shell of groups 13 and 14. It isn't extrapolated to a complete basis.", "shared_terms": "Every method's value includes the same spin–orbit shift, from two-component X2C with Boettger's screening, in a split-valence basis, with 30% exact and 70% non-collinear Slater exchange, whose spin part is scaled where a transition metal's spin would otherwise change. In tests that scaling itself lowered a state by up to 0.14 eV (2% of an ionisation energy), and which states had it isn't recorded. The shift can also miss much of a degenerate level's lowering, which matters most in small radicals of heavy metals. Adiabatic values and thresholds are for 0 K, with the same unscaled zero-point energies. Vertical ones have none. An affinity is positive where the anion lies below the neutral.", "neutrals_whose_search_was_refined_in_PBE0-D3(BJ)_in_dft": ["CoBr", "CoCl"]}, "checks_against_measurements": ["On 24 measured vertical ionisation energies of transition metals' compounds (d⁰ and d¹⁰ halides and oxides, metallocenes and two carbonyls), ωB97M-V is off by a mean of 0.22 eV (2.3%), which passes the limit of 5% that was set beforehand, as do its trends. It had no case like this one, so this counts as unchecked.", "On 23 measured adiabatic ionisation energies of transition metals' compounds (small oxides, carbonyls, Cp compounds and three monofluorides), ωB97M-V is off by a mean of 0.22 eV (2.9%), which passes the limit of 5% that was set beforehand, as do its trends. It had no case like this one, so this counts as unchecked.", "On 36 measured adiabatic electron affinities of transition metals' compounds (mostly oxides and carbonyls, with only two halides), ωB97M-V is off by a mean of 0.20 eV (9.8%), which passes the limit of 12% that was set beforehand, as do its trends. It had no case like this one, so this counts as unchecked.", "On 14 measured vertical detachment energies (two thirds of them of metal halides' closed-shell anions), ωB97M-V is off by a mean of 0.13 eV (2.7%), but that is too few to judge. It gave no value for 1 more. Its mean signed error is -2.0%, and its largest is 0.22 eV. Its differences between related molecules are 17% off, and 5 of the 5 that are clearly not zero have the right sign. The other methods' mean errors are PBE0-D3(BJ) 11.1% on 14, r²SCAN-D4 15.0% on 14, B2GP-PLYP-D3(BJ) 5.4% on 14, CCSD(T) 1.2% on 14.", "On 16 measured thresholds of dissociative ionisation (of halomethanes, three hydrides and three carbonyls), ωB97M-V is off by a mean of 0.25 eV (2.1%), which passes the limit of 3% that was set beforehand, as do its trends. It had no case like this one, so this counts as unchecked.", "Vertical affinities and the other thresholds have no check of their own."], "check_of_the_search": "120 of these molecules, of up to 25 atoms, were drawn at random and calculated again from other starts, with twice the search. Of 63 main-group ones, 59 kept their ionisation energies and adiabatic affinity within 0.05 eV (about 0.5% of an ionisation energy), and in 1 a value changed by over 0.2 eV or only one search found the ion. Of 57 with a transition metal, 54 kept their ionisation energies and adiabatic affinity within 0.05 eV (about 0.5% of an ionisation energy), and in none a value changed by over 0.2 eV or only one search found the ion.", "check_in_a_second_code": "Psi4 1.11 repeated ωB97M-V's single points for 56 small molecules drawn at random, from its own first guess and with no search for the electronic state. Of 99 adiabatic ionisation energies and affinities, 88 agree within 0.02 eV (about 0.2% of an ionisation energy, or 1% of an affinity), and 9 differ by over 0.1 eV. In 8 of those Psi4's total energies are the higher, as they would be if it stopped in a higher state. The median difference is 0.3 meV. ", "doubts": ["Some of these results are doubtful; see the notes after them."], "ionisation": {"vertical_ionisation_energy": {"eV": {"ωB97M-V": 10.65, "PBE0-D3(BJ)": 10.21, "r²SCAN-D4": 9.77, "B2GP-PLYP-D3(BJ)": 10.74, "CCSD(T)": 10.59}, "agreement": "They agree on its sign, and span 0.97 eV (9% of ωB97M-V's).", "of_which_eV": {"spin–orbit": -0.02}}, "adiabatic_ionisation_energy": {"eV": {"ωB97M-V": 10.61, "PBE0-D3(BJ)": 10.17, "r²SCAN-D4": 9.73, "B2GP-PLYP-D3(BJ)": 10.71, "CCSD(T)": 10.52}, "agreement": "They agree on its sign, and span 0.98 eV (9% of ωB97M-V's).", "of_which_eV": {"zero-point": 0.0, "spin–orbit": -0.01}}, "the_ion's_relaxation_from_the_neutral's_structure_in_ωB97M-V_eV": -0.04, "the_orbital_that_is_emptied_in_ωB97M-V": {"percent_on": {"Co 3d": 76, "Co 4s": 17, "Cl 3p": 4}, "rms_radius_Å": 1.0, "without_that_electron_it_is_a": "quintet"}}, "attachment": {"vertical_electron_affinity": {"eV": {"ωB97M-V": 2.54, "PBE0-D3(BJ)": 2.44, "r²SCAN-D4": 2.55, "B2GP-PLYP-D3(BJ)": 2.78, "CCSD(T)": 2.53}, "agreement": "They agree on its sign, and span 0.34 eV (13% of ωB97M-V's).", "of_which_eV": {"spin–orbit": 0.0}}, "adiabatic_electron_affinity": {"eV": {"ωB97M-V": 2.6, "PBE0-D3(BJ)": 2.48, "r²SCAN-D4": 2.57, "B2GP-PLYP-D3(BJ)": 2.81, "CCSD(T)": 2.55}, "agreement": "They agree on its sign, and span 0.33 eV (13% of ωB97M-V's).", "of_which_eV": {"zero-point": 0.01, "spin–orbit": 0.0}}, "anion's_vertical_detachment_energy": {"eV": {"ωB97M-V": 2.71, "PBE0-D3(BJ)": 2.6, "r²SCAN-D4": 2.73, "B2GP-PLYP-D3(BJ)": 2.91, "CCSD(T)": 2.68}, "agreement": "They agree on its sign, and span 0.31 eV (11% of ωB97M-V's).", "of_which_eV": {"spin–orbit": 0.0}}, "the_ion's_relaxation_from_the_neutral's_structure_in_ωB97M-V_eV": -0.06, "the_extra_electron's_orbital_in_the_relaxed_anion_in_ωB97M-V": {"percent_on": {"Co 3d": 95}, "rms_radius_Å": 0.9, "without_that_electron_it_is_a": "quartet"}}, "breaking": {"a_threshold_is": "The least energy that an electron has to bring, for two parts at rest in their lowest forms. An ion can appear later than that, since no barrier or rate of breaking is calculated, and attachment happens only at the molecule's resonances, which aren't calculated either. A negative threshold means that the step gives out energy. To break a bond into neutrals or an ion pair, an electron usually has to excite the molecule first, which can take several eV more than the energy given. Only the breaks that are listed were calculated, and another, such as one within a ligand or the loss of H2 or HX, may need less.", "breaks": [{"parts": [{"species": "CoBr", "name": "cobalt monobromide", "spins": {"CoBr": "triplet", "CoBr⁺": "quartet", "CoBr⁻": "quartet"}, "in_ωB97M-V_eV": {"adiabatic ionisation energy": 8.64, "adiabatic electron affinity": 1.37}}, {"species": "Cl", "name": "chlorine atom", "spins": {"Cl": "doublet", "Cl⁺": "triplet", "Cl⁻": "singlet"}, "in_ωB97M-V_eV": {"adiabatic ionisation energy": 12.99, "adiabatic electron affinity": 3.59}}], "thresholds": [{"bond dissociation energy at 0 K": "CoClBr → CoBr + Cl", "eV": {"ωB97M-V": 4.09, "PBE0-D3(BJ)": 4.19, "r²SCAN-D4": 4.29, "B2GP-PLYP-D3(BJ)": 4.6, "CCSD(T)": 4.28}, "agreement": "They agree on its sign, and span 0.51 eV (12% of ωB97M-V's).", "of_which_eV": {"zero-point": -0.04, "spin–orbit": -0.13}}, {"dissociative ionisation": "e⁻ + CoClBr → CoBr⁺ + Cl + 2 e⁻", "eV": {"ωB97M-V": 12.74, "PBE0-D3(BJ)": 12.64, "r²SCAN-D4": 12.77, "B2GP-PLYP-D3(BJ)": 12.69, "CCSD(T)": 12.81}, "agreement": "They agree on its sign, and span 0.17 eV (1% of ωB97M-V's).", "of_which_eV": {"zero-point": -0.03, "spin–orbit": -0.05}, "dissociation_energy_of_CoClBr⁺_into_these_in_ωB97M-V_eV": 2.13}, {"dissociative ionisation": "e⁻ + CoClBr → CoBr + Cl⁺ + 2 e⁻", "eV": {"ωB97M-V": 17.08, "PBE0-D3(BJ)": 17.16, "r²SCAN-D4": 17.32, "B2GP-PLYP-D3(BJ)": 17.48, "CCSD(T)": 17.18}, "agreement": "They agree on its sign, and span 0.40 eV (2% of ωB97M-V's).", "of_which_eV": {"zero-point": -0.04, "spin–orbit": -0.11}, "dissociation_energy_of_CoClBr⁺_into_these_in_ωB97M-V_eV": 6.47}, {"dissociative attachment": "e⁻ + CoClBr → CoBr⁻ + Cl", "eV": {"ωB97M-V": 2.72, "PBE0-D3(BJ)": 2.71, "r²SCAN-D4": 2.69, "B2GP-PLYP-D3(BJ)": 2.83, "CCSD(T)": 2.77}, "agreement": "They agree on its sign, and span 0.14 eV (5% of ωB97M-V's).", "of_which_eV": {"zero-point": -0.04, "spin–orbit": -0.04}, "dissociation_energy_of_CoClBr⁻_into_these_in_ωB97M-V_eV": 5.33}, {"dissociative attachment": "e⁻ + CoClBr → CoBr + Cl⁻", "eV": {"ωB97M-V": 0.51, "PBE0-D3(BJ)": 0.67, "r²SCAN-D4": 0.72, "B2GP-PLYP-D3(BJ)": 1.09, "CCSD(T)": 0.76}, "agreement": "They agree on its sign, and span 0.58 eV (114% of ωB97M-V's).", "of_which_eV": {"zero-point": -0.04, "spin–orbit": -0.09}, "dissociation_energy_of_CoClBr⁻_into_these_in_ωB97M-V_eV": 3.11}, {"ion pair": "e⁻ + CoClBr → CoBr⁺ + Cl⁻ + e⁻", "eV": {"ωB97M-V": 9.15, "PBE0-D3(BJ)": 9.12, "r²SCAN-D4": 9.2, "B2GP-PLYP-D3(BJ)": 9.18, "CCSD(T)": 9.29}, "agreement": "They agree on its sign, and span 0.17 eV (2% of ωB97M-V's).", "of_which_eV": {"zero-point": -0.03, "spin–orbit": -0.01}}]}, {"parts": [{"species": "CoCl", "name": "cobalt monochloride", "spins": {"CoCl": "triplet", "CoCl⁺": "quartet", "CoCl⁻": "quartet"}, "in_ωB97M-V_eV": {"adiabatic ionisation energy": 8.75, "adiabatic electron affinity": 1.36}}, {"species": "Br", "name": "bromine atom", "spins": {"Br": "doublet", "Br⁺": "triplet", "Br⁻": "singlet"}, "in_ωB97M-V_eV": {"adiabatic ionisation energy": 11.71, "adiabatic electron affinity": 3.23}}], "thresholds": [{"bond dissociation energy at 0 K": "CoClBr → CoCl + Br", "eV": {"ωB97M-V": 3.5, "PBE0-D3(BJ)": 3.7, "r²SCAN-D4": 3.79, "B2GP-PLYP-D3(BJ)": 4.03, "CCSD(T)": 3.84}, "agreement": "They agree on its sign, and span 0.53 eV (15% of ωB97M-V's).", "of_which_eV": {"zero-point": -0.03, "spin–orbit": -0.24}}, {"dissociative ionisation": "e⁻ + CoClBr → CoCl⁺ + Br + 2 e⁻", "eV": {"ωB97M-V": 12.25, "PBE0-D3(BJ)": 12.29, "r²SCAN-D4": 12.49, "B2GP-PLYP-D3(BJ)": 12.29, "CCSD(T)": 12.38}, "agreement": "They agree on its sign, and span 0.24 eV (2% of ωB97M-V's).", "of_which_eV": {"zero-point": -0.02, "spin–orbit": -0.15}, "dissociation_energy_of_CoClBr⁺_into_these_in_ωB97M-V_eV": 1.64}, {"dissociative ionisation": "e⁻ + CoClBr → CoCl + Br⁺ + 2 e⁻", "eV": {"ωB97M-V": 15.21, "PBE0-D3(BJ)": 15.45, "r²SCAN-D4": 15.61, "B2GP-PLYP-D3(BJ)": 15.7, "CCSD(T)": 15.51}, "agreement": "They agree on its sign, and span 0.49 eV (3% of ωB97M-V's).", "of_which_eV": {"zero-point": -0.03, "spin–orbit": -0.29}, "dissociation_energy_of_CoClBr⁺_into_these_in_ωB97M-V_eV": 4.6}, {"dissociative attachment": "e⁻ + CoClBr → CoCl⁻ + Br", "eV": {"ωB97M-V": 2.15, "PBE0-D3(BJ)": 2.24, "r²SCAN-D4": 2.23, "B2GP-PLYP-D3(BJ)": 2.33, "CCSD(T)": 2.26}, "agreement": "They agree on its sign, and span 0.18 eV (8% of ωB97M-V's).", "of_which_eV": {"zero-point": -0.04, "spin–orbit": -0.15}, "dissociation_energy_of_CoClBr⁻_into_these_in_ωB97M-V_eV": 4.75}, {"dissociative attachment": "e⁻ + CoClBr → CoCl + Br⁻", "eV": {"ωB97M-V": 0.27, "PBE0-D3(BJ)": 0.44, "r²SCAN-D4": 0.47, "B2GP-PLYP-D3(BJ)": 0.8, "CCSD(T)": 0.58}, "agreement": "They agree on its sign, and span 0.53 eV (196% of ωB97M-V's).", "of_which_eV": {"zero-point": -0.03, "spin–orbit": -0.08}, "dissociation_energy_of_CoClBr⁻_into_these_in_ωB97M-V_eV": 2.88}, {"ion pair": "e⁻ + CoClBr → CoCl⁺ + Br⁻ + e⁻", "eV": {"ωB97M-V": 9.02, "PBE0-D3(BJ)": 9.02, "r²SCAN-D4": 9.17, "B2GP-PLYP-D3(BJ)": 9.06, "CCSD(T)": 9.12}, "agreement": "They agree on its sign, and span 0.15 eV (2% of ωB97M-V's).", "of_which_eV": {"zero-point": -0.02, "spin–orbit": 0.0}}]}], "notes": ["In ωB97M-V the lowest dissociative ionisation here is e⁻ + CoClBr → CoCl⁺ + Br + 2 e⁻, at 12.25 eV. It's the lowest in the other methods too.", "In ωB97M-V the lowest dissociative attachment here is e⁻ + CoClBr → CoCl + Br⁻, at 0.27 eV. It's the lowest in the other methods too."]}, "structures": [{"species": "CoClBr", "spin": "quartet", "⟨S²⟩_in_ωB97M-V": 3.76, "spins_relaxed": ["doublet", "quartet"], "starts_relaxed": {"by the learned potential": 14, "by DFT": 11}, "in_ωB97X-D3(BJ)": {"parts": [{"part": "Co", "count": 1, "Hirshfeld_charge_e": 0.41, "Hirshfeld_spin": 2.68}, {"part": "Cl", "count": 1, "distances_Å": {"Co–Cl": 2.093}, "Hirshfeld_charge_e": -0.22, "Hirshfeld_spin": 0.16}, {"part": "Br", "count": 1, "distances_Å": {"Co–Br": 2.224}, "Hirshfeld_charge_e": -0.19, "Hirshfeld_spin": 0.16}], "angles_degrees": {"Br–Co–Cl": [180]}, "zero_point_energy_eV": 0.055, "harmonic_wavenumbers_cm⁻¹": "67 68 275 477", "atoms_Å": "Co 0.000 0.000 0.000; Cl -1.734 0.490 1.065; Br 1.843 -0.515 -1.135"}}, {"species": "CoClBr⁺", "spin": "quintet", "⟨S²⟩_in_ωB97M-V": 6.02, "spins_relaxed": ["singlet", "triplet", "quintet", "septet"], "electronic_energies_of_other_low_spins_over_this_one_eV": {"triplet": {"ωB97M-V": 0.27, "PBE0-D3(BJ)": 0.55, "r²SCAN-D4": 0.98, "B2GP-PLYP-D3(BJ)": 0.21, "note": "This is a mixture of spins (⟨S²⟩ is 2.81 in ωB97M-V), so the pure triplet's gap may differ much."}}, "starts_relaxed": {"by the learned potential": 58, "by DFT": 17}, "in_ωB97X-D3(BJ)": {"parts": [{"part": "Co", "count": 1, "Hirshfeld_charge_e": 0.69, "Hirshfeld_spin": 2.9}, {"part": "Cl", "count": 1, "distances_Å": {"Co–Cl": 2.035}, "Hirshfeld_charge_e": 0.04, "Hirshfeld_spin": 0.42}, {"part": "Br", "count": 1, "distances_Å": {"Co–Br": 2.207}, "Hirshfeld_charge_e": 0.27, "Hirshfeld_spin": 0.69}], "angles_degrees": {"Br–Co–Cl": [180]}, "zero_point_energy_eV": 0.051, "harmonic_wavenumbers_cm⁻¹": "34 54 207 530", "atoms_Å": "Co 0.000 0.000 0.000; Cl -1.682 0.483 1.039; Br 1.817 -0.530 -1.135"}}, {"species": "CoClBr⁻", "spin": "triplet", "⟨S²⟩_in_ωB97M-V": 2.03, "spins_relaxed": ["singlet", "triplet", "quintet"], "starts_relaxed": {"by the learned potential": 26, "by DFT": 14}, "in_ωB97X-D3(BJ)": {"parts": [{"part": "Co", "count": 1, "Hirshfeld_charge_e": -0.1, "Hirshfeld_spin": 1.93}, {"part": "Cl", "count": 1, "distances_Å": {"Co–Cl": 2.179}, "Hirshfeld_charge_e": -0.45, "Hirshfeld_spin": 0.04}, {"part": "Br", "count": 1, "distances_Å": {"Co–Br": 2.315}, "Hirshfeld_charge_e": -0.46, "Hirshfeld_spin": 0.03}], "angles_degrees": {"Br–Co–Cl": [180]}, "zero_point_energy_eV": 0.048, "harmonic_wavenumbers_cm⁻¹": "90 90 219 371", "atoms_Å": "Co 0.000 0.000 0.000; Cl -1.790 0.526 1.127; Br 1.901 -0.558 -1.197"}}], "notes_on_the_results": {"doubts": ["In the reference determinant of B2GP-PLYP-D3(BJ), CoBr is a mixture of spins (⟨S²⟩ is 2.90, against 2.00 for a pure triplet), which makes B2GP-PLYP-D3(BJ) less sure.", "In B2GP-PLYP-D3(BJ), CoBr slid away from the electronic state that it started in.", "In r²SCAN-D4, CoBr⁺ slid away from the electronic state that it started in.", "The methods disagree on the spin of CoBr⁻: the doublet is lower in B2GP-PLYP-D3(BJ), by up to 0.02 eV. The relaxed CoBr⁻ is taken as the quartet in every method.", "In the reference determinant of CCSD(T), CoCl is a mixture of spins (⟨S²⟩ is 2.62, against 2.00 for a pure triplet), which makes CCSD(T) and B2GP-PLYP-D3(BJ) less sure.", "In B2GP-PLYP-D3(BJ), CoCl slid away from the electronic state that it started in."]}, "run_times": ["search over shapes, conformers and spins, with the learned potential OrbMol-v2 (3 atoms): 13 s on 4 vCPUs (AMD EPYC).", "ωB97X-D3(BJ) relaxations of a neutral species, with its vibrations, and its single points in four functionals and with spin–orbit coupling, and its ions at that structure, its Hartree–Fock orbitals and its dipole in small fields, in PySCF, 5 runs (1 to 3 atoms): 18 to 1,695 s each on 4 vCPUs (AMD EPYC).", "CCSD(T) in a quadruple-zeta basis, in PySCF, 12 runs (2 to 3 atoms): 71 to 609 s each on 8 vCPUs (AMD EPYC, Intel Xeon).", "search over the ions' shapes, conformers and spins, with the learned potential OrbMol-v2 (3 atoms): 17 s on 4 vCPUs (AMD EPYC).", "ωB97X-D3(BJ) relaxations of a cation, with its vibrations, and its single points in four functionals and with spin–orbit coupling, in PySCF, 5 runs (1 to 3 atoms): 14 to 1,206 s each on 4 vCPUs (AMD EPYC, Intel Xeon).", "ωB97X-D3(BJ) relaxations of an anion, with its vibrations, and its single points in four functionals and with spin–orbit coupling, in PySCF, 5 runs (1 to 3 atoms): 13 to 725 s each on 4 vCPUs (AMD EPYC).", "CCSD(T) in a quadruple-zeta basis, in PySCF, 6 runs (1 atoms): 6 to 16 s each on 4 vCPUs (AMD EPYC)."]}